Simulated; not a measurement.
{"property": "segregation of a dopant, solute or vacancy to a planar fault", "host": "Au", "host_structure": "fcc", "fault": "intrinsic stacking fault on (1 1 1)", "guest": "Nb on a site of Au", "series": ["Guests on sites of Au at the intrinsic stacking fault on (1 1 1) in fcc Au"], "definition": "A segregation energy is that of the cell with the guest at a site, less that with it at the reference, 13.1 Å from the fault's middle. A negative one means that the fault binds the guest.", "method": "r²SCAN, with plane waves and PAW, in a fixed periodic cell of 132 sites, in which the faults lie 26 Å apart and the guest 10.1 Å from its images. The learned potential PET-MAD, which knows no charge, relaxed 15 starts, with the guest or its neighbours pushed off each site. r²SCAN relaxed every atom, from each ideal site, keeping each start's symmetry. The plane waves faded out smoothly about a cutoff of 420 eV, with Gaussian smearing of 0.2 eV, and energies are taken to zero width. It was relaxed on 4×4×1 k-points, and its energy is on 6×6×2. The DFT code's search for lower electronic states ran on each final structure, on the coarser mesh, and included magnetic ones. PBEsol and RPBE repeated the main sites as single points on r²SCAN's structures, at 330 and 330 eV. The structures were scaled by 0.990 for PBEsol and 1.018 for RPBE, which brings the pure host to that functional's own volume. There is no spin–orbit coupling, and no vibration or temperature. Neighbours are listed out to 3.56 Å, or to 1.22 times the nearest one's distance if that is more.", "known_errors": "No segregation energy has been checked directly. The changes that they imply in an intrinsic fault's energy missed their check against four measured alloys of Cu and Ag, with 5 to 10% of solute: all fell, as measured, but the median error was 75% (8 mJ/m²), and the three of Cu fell too far. Wider or longer cells, or denser k-meshes, moved the energies of ten substitutional solutes in nonmagnetic elemental metals by 0.005 eV (5%) on average, and at most by 0.02. Larger cells weren't tried in compounds. A search with three times the starts and no symmetry changed one of 13 cases drawn at random, none of them an interstitial, by over 0.01 eV. That was Ni in TiN, by 0.06, which can leave its site in several directions. A metal's expansion is an estimate, corrected by the finer mesh's stress and a guessed stiffness, and can differ by 0.05 Å from its relaxed structure's.", "segregation_energy_on_the_site_nearest_the_fault's_middle_eV": {"r2SCAN": 0.094, "PBEsol": 0.085, "RPBE": 0.079}, "agreement": "The methods agree on the sign. They span 0.015, or 17% of their mean size.", "lowest_site_near_the_fault": {"height_ang": -5.98, "segregation_energy_eV": {"r2SCAN": 0.015, "PBEsol": 0.005, "RPBE": 0.012}}, "sites": [{"height_ang": -1.2, "segregation_energy_eV": {"r2SCAN": 0.094, "PBEsol": 0.085, "RPBE": 0.079}, "r2SCAN": {"without_the_guest": {"stacking": "hexagonal", "neighbours_ang": "6 Au at 2.916, 3 Au at 2.925, 3 Au at 2.935", "bader_charge_e": 0.0}, "neighbours_ang": "6 Au at 2.880, 3 Au at 2.888, 3 Au at 2.893", "move_off_the_site_ang": 0.0, "bader_charge_e": 1.58, "segregation_on_the_coarser_mesh_eV": 0.055}}, {"height_ang": -3.59, "segregation_energy_eV": {"r2SCAN": 0.033, "PBEsol": 0.028, "RPBE": 0.028}, "r2SCAN": {"without_the_guest": {"stacking": "cubic", "neighbours_ang": "9 Au at 2.916, 3 Au at 2.925", "bader_charge_e": 0.0}, "neighbours_ang": "9 Au at 2.880, 3 Au at 2.883", "move_off_the_site_ang": 0.0, "bader_charge_e": 1.57, "segregation_on_the_coarser_mesh_eV": 0.012}}, {"height_ang": -5.98, "segregation_energy_eV": {"r2SCAN": 0.015, "PBEsol": 0.005, "RPBE": 0.012}, "r2SCAN": {"without_the_guest": {"stacking": "cubic", "neighbours_ang": "12 Au at 2.917", "bader_charge_e": 0.0}, "neighbours_ang": "6 Au at 2.877, 6 Au at 2.882", "move_off_the_site_ang": 0.0, "bader_charge_e": 1.57, "segregation_on_the_coarser_mesh_eV": 0.011}}, {"height_ang": -10.74, "segregation_energy_eV": {"r2SCAN": 0.004}, "r2SCAN": {"without_the_guest": {"stacking": "cubic", "neighbours_ang": "12 Au at 2.916", "bader_charge_e": 0.0}, "neighbours_ang": "6 Au at 2.877, 6 Au at 2.882", "move_off_the_site_ang": 0.0, "bader_charge_e": 1.57, "segregation_on_the_coarser_mesh_eV": 0.001}}, {"height_ang": -13.12, "role": "the reference", "stands_at_eV": 0.0, "r2SCAN": {"without_the_guest": {"stacking": "cubic", "neighbours_ang": "12 Au at 2.916", "bader_charge_e": 0.0}, "neighbours_ang": "12 Au at 2.880", "move_off_the_site_ang": 0.0, "bader_charge_e": 1.57}}], "change_in_the_fault's_energy_for_each_percent_of_those_sites_mJ_per_m2": {"about": "It's an estimate for dilute guests spread at random, with no segregation. One part sums the energies on the 6 atomic planes of Au nearest the fault, and is uncertain by about 0.7, from the reference alone. The other is from the fault's own stress, as each per cent changes the lattice by +0.006%, taken as alike along all axes.", "r2SCAN": 6.3, "its_parts": {"from_the_sites": 6.2, "from_the_lattice": 0.1}}, "relaxation_volume_at_the_reference_from_the_cell's_pressure_r2SCAN_ang3": 0.3, "clean_fault_r2SCAN": {"energy_mJ_per_m2": 30.8, "expansion_along_the_normal_ang": 0.04, "volume_for_each_site_ang3": 17.57}, "perfect_crystal_r2SCAN": {"space_group": "Fm-3m (225)", "unstrained_cell_to_which_the_indices_refer": {"a_ang": 4.124, "b_ang": 4.124, "c_ang": 4.124, "alpha": 90.0, "beta": 90.0, "gamma": 90.0}, "bulk_modulus_at_fixed_shape_and_sites_GPa": 154}, "structures_r2SCAN": {"about": "The atoms are those nearest the guest, in Å from it, with z along the fault's normal.", "cell_ang": [[8.749, -5.051, 0.0], [0.0, 10.103, 0.0], [0.0, 0.0, 26.241]], "at_a_height_of_-1.2_ang": ["Nb 0.000 0.000 0.000", "Au 1.433 2.498 0.002", "Au 2.880 -0.008 0.002", "Au -1.446 -2.490 0.002", "Au 1.446 -2.490 0.002", "Au -2.880 -0.008 0.002", "Au -1.433 2.498 0.002", "Au 1.438 0.830 -2.362", "Au 0.000 -1.661 -2.362", "Au -1.438 0.830 -2.362", "Au 1.431 0.826 2.375", "Au 0.000 -1.653 2.375", "Au -1.431 0.826 2.375", "Au -2.938 -1.696 -2.404", "Au 2.938 -1.696 -2.404", "Au 0.000 3.392 -2.404", "Au -2.941 -1.698 2.421", "Au 2.941 -1.698 2.421", "Au 0.000 3.396 2.421", "Au 0.000 0.000 4.803", "Au 4.367 2.521 0.002", "Au 0.000 -5.042 0.002", "Au -4.367 2.521 0.002", "Au 2.911 3.366 -2.389", "Au 4.371 0.838 -2.389", "Au -1.459 -4.204 -2.389", "Au 1.459 -4.204 -2.389", "Au -4.371 0.838 -2.389", "Au -2.911 3.366 -2.389", "Au 2.909 3.363 2.406"], "at_the_reference": ["Nb 0.000 0.000 0.000", "Au 1.441 0.832 -2.348", "Au -1.441 -0.832 2.348", "Au 1.441 -0.832 2.348", "Au 0.000 -1.663 -2.348", "Au 0.000 1.663 2.348", "Au -1.441 0.832 -2.348", "Au 1.441 2.495 0.000", "Au 2.881 0.000 0.000", "Au -1.441 -2.495 0.000", "Au 1.441 -2.495 0.000", "Au -2.881 0.000 0.000", "Au -1.441 2.495 0.000", "Au 2.944 1.699 2.402", "Au -2.944 -1.699 -2.402", "Au 0.000 -3.399 2.402", "Au 2.944 -1.699 -2.402", "Au -2.944 1.699 2.402", "Au 0.000 3.399 -2.402", "Au 1.457 0.841 4.754", "Au -1.457 -0.841 -4.754", "Au 0.000 -1.683 4.754", "Au 1.457 -0.841 -4.754", "Au -1.457 0.841 4.754", "Au 0.000 1.683 -4.754", "Au -4.369 -0.835 2.379", "Au 2.908 3.366 -2.379", "Au -2.908 -3.366 2.379", "Au 4.369 0.835 -2.379", "Au -1.461 -4.201 -2.379"]}, "run_times": ["r²SCAN relaxation of the perfect crystal, in the DFT code (1 atoms): 12 s on 8 vCPUs (AMD EPYC).", "r²SCAN relaxation of a fault, with single points of it and of the perfect crystal, in the DFT code (11 atoms): 203 s on 16 vCPUs (AMD EPYC).", "a search of a guest's sites and forms on the learned potential PET-MAD (132 atoms): 38 s on 16 vCPUs (Intel Xeon).", "r²SCAN runs of the wide cell without a guest, in the DFT code, 2 runs (132 atoms): 124 to 225 s each on 16 vCPUs (AMD EPYC, Intel Xeon 6975P-C).", "r²SCAN relaxation and single point of a guest at one site, in the DFT code, 5 runs (132 atoms): 1,636 to 2,424 s each on 16 vCPUs (AMD EPYC, AMD EPYC 9755, Intel Xeon).", "PBEsol search for the perfect crystal's volume, in the DFT code (1 atoms): 5 s on 8 vCPUs (AMD EPYC).", "PBEsol single points on r²SCAN's structures, in the DFT code, 4 runs (132 atoms): 555 to 2,201 s each on 16 vCPUs (AMD EPYC, AMD EPYC 9755, Intel Xeon, Intel Xeon Platinum 8259CL).", "RPBE search for the perfect crystal's volume, in the DFT code (1 atoms): 5 s on 8 vCPUs (AMD EPYC).", "RPBE single points on r²SCAN's structures, in the DFT code, 4 runs (132 atoms): 687 to 1,730 s each on 16 vCPUs (AMD EPYC 9755, Intel Xeon, Intel Xeon 6975P-C, Intel Xeon Platinum 8488C)."]}